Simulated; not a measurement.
{"formula": "Ni5CuGa3", "space_group": "P6_3/mcm", "property": "orbital make-up of the electronic states", "method": {"name": "r²SCAN, with Löwdin's projections of the states", "program": "our DFT code", "known_error": "In our tests on 61 crystals, our DFT code and VASP agreed within 0.05 eV on a centre and 1 point on a share nine times in ten, but another choice of orbitals often changes a share by 10 to 60% of itself, and typically moves a centre by 0.1 eV, or by 0.3 for an early metal's d and 0.7 for a metal's p."}, "notes": ["Our DFT code projects the states on free atoms' orbitals, made orthogonal by Löwdin's method, and our own script averages over energy, so counts and shares are approximate.", "A shell's centre is the mean energy of the middle 80% of its filled states, over all its element's atoms, and its marks are the means around their 10% and 90% points. Its count includes its share of the bonds, so a formally empty shell has one too.", "Energies are from the Fermi level, and states are counted down to −12 eV, or −17 for Ga 4s and Ga 4p. A shell may have gaps between its marks, so its centre is a mean and needn't be a level. Weight in a distant band can pull a mark far out, and the centre too.", "Densities of states are of both spins, and are converged to about 5%, except beside narrow peaks and in dips. Those at the Fermi level are averaged over about 0.1 eV, so beside a steep edge they take in its tail.", "The rest of the states lies in shells that aren't named, such as most elements' outer s, or in no orbital, as between the atoms. Most metals' empty p shells aren't projected on, so their neighbours' counts and shares take in part of that weight."], "structure": {"cell": {"a": 6.973, "c": 4.96}, "sites": [["Ni", "4d", "1/3", "2/3", 0], ["Ni", "6g", 0.3143, 0, 0.25], ["Cu", "2b", 0, 0, 0], ["Ga", "6g", 0.646, 0, 0.25]], "relaxed_in": "r²SCAN", "starting_structure": "a calculated one from the Alexandria database"}, "values": {"filled_shells": {"Ni 3d": {"electrons_per_atom": 8.9, "centre_eV": -1.93, "lower_mark_eV": -3.7, "upper_mark_eV": -0.8}, "Cu 3d": {"electrons_per_atom": 9.7, "centre_eV": -3.24, "lower_mark_eV": -4.5, "upper_mark_eV": -1.7}, "Ga 4s": {"electrons_per_atom": 1.3, "centre_eV": -7.45, "lower_mark_eV": -9.9, "upper_mark_eV": -3.4}, "Ga 4p": {"electrons_per_atom": 2.6, "centre_eV": -4.12, "lower_mark_eV": -7.9, "upper_mark_eV": -1.3}}, "states_at_the_fermi_level_per_eV_per_atom": 0.48, "mean_states_per_eV_per_atom_in_ranges_from_the_fermi_level": {"−1.5 to 0 eV": 1.43, "−0.3 to 0 eV": 0.41, "0 to 0.3 eV": 0.5, "0 to 1.5 eV": 0.33}, "shares_at_the_fermi_level_percent": {"Ni 3d": 67, "Ga 4p": 20, "Ga 4s": 3, "Cu 3d": 3, "the rest": 8}, "states_at_the_fermi_level_per_eV_per_atom_of_its_element": {"Ni 3d": 0.58, "Cu 3d": 0.11, "Ga 4s": 0.038, "Ga 4p": 0.29}}, "ground_state": {"method": "r²SCAN", "program": "our DFT code", "energy_above_hull_meV_per_atom": 35, "magnetic_order": "none"}, "notes_on_the_results": {"notes": ["Within 1.5 eV of the Fermi level the density of states, per eV and atom and averaged over about 0.1 eV, is highest (3.11) at −1.15 eV. It stays above half of that from −1.98 to −0.98 eV, which reaches beyond those 1.5 eV. Within 1.5 eV of the Fermi level it is lowest (0.20) at the upper end of that range."]}, "run_times": {"this_property": ["Our DFT code, r²SCAN single point with density of states (18 atoms, 252 k-points, 1,573-point k-mesh for the density of states): 37 s on 16 vCPUs (Intel Xeon)."]}}